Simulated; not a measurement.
{"formula": "Ba2Cu2Se2S", "space_group": "C2/m", "property": "band gap under pressure", "method": {"name": "r²SCAN+rVV10, from cells of slightly less and more volume with the shape and atoms relaxed, at 0 K", "program": "dft", "known_error": "In our tests of r²SCAN on nine mostly stiff crystals without moments, the gap's dE/d ln V was on average 1.0 eV from the measured one and its dE/dP 7 meV per GPa, though a soft crystal's error per GPa can be many times that."}, "notes": ["The remaining notes are on the crystal's structure and ground state.", "r²SCAN+rVV10 puts Cu's and Ag's filled d levels too high, so such a compound's gap is typically 0.6 to 1.1 eV too narrow, and can close."], "caution": "Some of these results are doubtful; see the notes after them.", "structure": {"cell": {"a": 12.221, "b": 4.159, "c": 7.723, "beta": 121.17}, "sites": [["Ba", "4i", 0.4468, 0, 0.6869], ["Cu", "4i", 0.2122, 0, 0.0725], ["Se", "4i", 0.1839, 0, 0.7218], ["S", "2a", 0, 0, 0]], "relaxed_in": "r²SCAN+rVV10", "starting_structure": "a calculated one from the Alexandria database"}, "values": {"gap_slope_with_pressure_meV_per_GPa": 7.0, "gap_slope_with_log_volume_eV": -0.38, "least_direct_gap_slope_with_log_volume_eV": -0.38, "hydrostatic_bulk_modulus_GPa": 54.8}, "ground_state": {"method": "r²SCAN+rVV10", "program": "dft", "energy_above_hull_meV_per_atom": 59, "band_gap_eV": 1.25, "magnetic_order": "none"}, "notes_on_the_results": {"notes": ["With 2% less and more volume (steps of 0.02 in ln V), and the shape and atoms relaxed, the pressure changes by +1.15 and −1.04 GPa, which is a bulk modulus of 54.8 GPa. Each 1% of volume changes a by 0.35%, b by 0.30% and c by 0.37%, and the angles too.", "The r²SCAN+rVV10 gap changes by +5 meV when squeezed and by −10 meV when stretched, so dE/d ln V is −0.38 eV and dE/dP is 7.0 meV per GPa. The two sides differ, so that slope is rough.", "The gap stays direct, so the least direct gap has nearly the same slope.", "A slope of under 1 eV in the volume is within the method's error, so even its sign is unsure."]}, "run_times": {"this_property": ["r²SCAN+rVV10 relaxation in a fixed cell, 7 runs (7 atoms, 225 k-points): from 8 s (1 step) to 14 s (4 steps) on 16 vCPUs (AMD EPYC), summing to 83 s.", "r²SCAN+rVV10 single point with band energies, 3 runs (7 atoms, 60 k-points): from 10 s to 14 s (both of those: bands at 64 k-points) on 4 vCPUs (AMD EPYC), summing to 35 s.", "Together these used 24 vCPU-minutes."]}}